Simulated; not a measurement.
{"material": "Ag(111) on Pd₂Si(11−21) (Fe₂P structure)", "family": "metal films on silicides and a germanide", "design": {"metal": "Ag(111)", "substrate": "Pd2Si(11-21)"}, "interface": "Ag(111) on Pd₂Si(11−21) (Fe₂P structure)", "metal_structure": "fcc", "model": "A clean film on a clean face, at 0 K. It is strained to a common cell with at least six of its atoms to a layer, and never to a smaller one or a multiple of that, even where the two lattices match, so it usually meets the face at many different sites. The work of adhesion is the work to part them, or twice the metal's surface energy if that is less. The contact angle follows from it by the Young–Dupré equation.", "method": "r²SCAN+rVV10 with PAW at 450 eV, in the DFT code. The learned potential PET-MAD searched for the face's reconstruction and the film's placing, and DFT relaxed the lowest that it found, with the ceramic's lower half held and the film's outer layers rigid. There is no dipole correction. Each material's crystal and surface energy, and an insulator's band edges, were calculated once beforehand, and aren't among this design's timed runs.", "check_against_measurements": {"summary": "No measurement of wetting was found for these crystals, so the values are unchecked. On insulating oxides and halides, the same method's changes were 0.73 J/m² off, against 0.84 for predicting none.", "properties": {}}, "work_of_adhesion_J_per_m2": 2.31, "work_to_part_J_per_m2": 2.31, "work_to_part_before_sides_relax_J_per_m2": 2.41, "work_to_part_by_PET_MAD_J_per_m2": 1.81, "contact_angle_degrees": 30, "metal_surface_energy_J_per_m2": 1.24, "ceramic_surface_energy_mean_of_both_faces_J_per_m2": 1.76, "first_layer_above_highest_ceramic_atom_angstrom": 2.05, "first_layer_to_nearest_ceramic_atom": {"Ag–Si": {"least_angstrom": 2.5, "mean_angstrom": 2.9}, "Ag–Pd": {"least_angstrom": 2.69, "mean_angstrom": 2.81}}, "in_the_top_angstrom_of_a_cell_of_the_bare_face": "3 Si and 6 Pd", "area_angstrom2": 106.2, "film_principal_strains": [0.0244, -0.0387], "angle_as_laid_between_film_shortest_in_plane_bond_and_face_shortest_repeat_degrees": 0.0, "k_mesh": [4, 2, 1], "crystals": ["Pd₂Si is indexed in P-62m, with a = 6.460 Å, c = 3.479 Å, as DFT relaxed it. It started from the Crystallography Open Database's entry 9017376, which PET-MAD relaxed first."], "structure_relaxed_by_PET_MAD": {"cell_angstrom": [[-1.195, 7.239, 0.0], [-14.675, 0.0, 0.0], [0.0, 0.0, 28.37]], "elements": ["Si", "Si", "Pd", "Pd", "Pd", "Pd", "Pd", "Pd", "Pd", "Pd", "Pd", "Pd", "Pd", "Pd", "Si", "Si", "Si", "Si", "Si", "Si", "Pd", "Pd", "Pd", "Pd", "Pd", "Pd", "Pd", "Pd", "Pd", "Pd", "Pd", "Pd", "Si", "Si", "Si", "Si", "Si", "Si", "Pd", "Pd", "Pd", "Pd", "Pd", "Pd", "Pd", "Pd", "Pd", "Pd", "Pd", "Pd", "Si", "Si", "Si", "Si", "Si", "Si", "Pd", "Pd", "Pd", "Pd", "Pd", "Pd", "Pd", "Pd", "Pd", "Pd", "Pd", "Pd", "Si", "Si", "Si", "Si", "Ag", "Ag", "Ag", "Ag", "Ag", "Ag", "Ag", "Ag", "Ag", "Ag", "Ag", "Ag", "Ag", "Ag", "Ag", "Ag", "Ag", "Ag", "Ag", "Ag", "Ag", "Ag", "Ag", "Ag", "Ag", "Ag", "Ag", "Ag", "Ag", "Ag", "Ag", "Ag", "Ag", "Ag", "Ag", "Ag", "Ag", "Ag", "Ag", "Ag", "Ag", "Ag", "Ag", "Ag", "Ag", "Ag", "Ag", "Ag", "Ag", "Ag", "Ag", "Ag", "Ag", "Ag", "Ag", "Ag", "Ag", "Ag", "Ag", "Ag"], "positions_angstrom": [[-2.716, 5.429, 5.525], [-10.053, 5.429, 5.525], [-1.208, 7.215, 5.5], [-8.545, 7.215, 5.5], [-5.595, 2.074, 5.972], [-12.932, 2.074, 5.972], [-5.034, 4.941, 5.963], [-12.371, 4.941, 5.963], [-2.824, 3.063, 5.966], [-10.161, 3.063, 5.966], [-2.591, 0.247, 6.527], [-9.928, 0.247, 6.527], [-7.85, 4.726, 6.533], [-15.187, 4.726, 6.533], [-0.731, 2.037, 6.469], [-8.068, 2.037, 6.469], [-6.381, 6.849, 6.421], [-13.719, 6.849, 6.421], [-4.485, 3.353, 7.716], [-11.822, 3.353, 7.716], [-2.925, 5.198, 7.933], [-10.262, 5.198, 7.933], [-7.305, 0.107, 8.315], [-14.642, 0.107, 8.315], [-6.812, 2.895, 8.343], [-14.149, 2.895, 8.343], [-4.584, 0.98, 8.31], [-11.921, 0.98, 8.31], [-2.254, 2.586, 8.727], [-9.591, 2.586, 8.727], [-5.613, 5.437, 8.727], [-12.95, 5.437, 8.727], [-3.669, 7.206, 8.978], [-11.006, 7.206, 8.978], [-0.825, 4.793, 8.978], [-8.162, 4.793, 8.978], [-6.179, 1.364, 10.143], [-13.521, 1.404, 10.171], [-4.603, 3.223, 10.251], [-11.938, 3.27, 10.241], [-2.785, 5.312, 10.743], [-10.158, 5.37, 10.745], [-1.147, 0.883, 10.748], [-8.505, 0.898, 10.755], [-7.464, 6.247, 10.721], [-14.787, 6.271, 10.701], [-7.376, 3.438, 11.043], [-14.691, 3.447, 11.086], [-3.92, 0.541, 11.028], [-11.289, 0.626, 11.031], [-5.298, 5.256, 11.351], [-12.599, 5.347, 11.334], [-2.509, 2.815, 11.384], [-9.85, 2.863, 11.367], [-1.647, 6.596, 12.664], [-9.007, 6.679, 12.693], [-6.15, 1.279, 12.638], [-13.492, 1.258, 12.74], [-4.51, 3.44, 13.136], [-11.986, 3.614, 13.136], [-3.981, 6.175, 13.208], [-11.332, 6.415, 13.212], [-1.817, 4.257, 13.214], [-9.24, 4.348, 13.199], [-6.794, 5.806, 13.352], [-14.074, 5.72, 13.304], [-1.582, 1.445, 13.392], [-8.752, 1.63, 13.413], [-6.963, 3.433, 13.47], [-14.382, 3.303, 13.626], [-3.972, 0.996, 13.534], [-11.153, 1.354, 13.432], [-3.923, 7.34, 15.785], [-3.799, 12.167, 15.745], [-2.366, 9.762, 15.862], [-6.844, 7.332, 15.68], [-6.653, 12.114, 15.635], [-5.272, 9.742, 15.747], [-9.814, 7.236, 15.688], [-9.57, 12.126, 15.765], [-8.284, 9.658, 15.788], [-12.778, 7.231, 15.643], [-12.548, 12.106, 15.634], [-11.216, 9.713, 15.716], [-15.697, 7.283, 15.381], [-15.522, 12.108, 15.878], [-14.11, 9.668, 15.65], [-3.847, 8.979, 18.166], [-2.419, 6.599, 18.083], [-2.293, 11.4, 18.187], [-6.766, 8.976, 18.124], [-5.396, 6.56, 18.107], [-5.216, 11.411, 18.117], [-9.722, 8.967, 18.13], [-8.325, 6.576, 18.098], [-8.13, 11.396, 18.131], [-12.639, 8.969, 18.088], [-11.268, 6.553, 18.09], [-11.08, 11.393, 18.097], [-15.546, 8.985, 18.108], [-14.198, 6.588, 18.094], [-13.989, 11.388, 18.128], [-3.733, 10.654, 20.518], [-2.356, 8.241, 20.518], [-0.98, 5.828, 20.518], [-6.668, 10.654, 20.518], [-5.291, 8.241, 20.518], [-3.915, 5.828, 20.518], [-9.603, 10.654, 20.518], [-8.226, 8.241, 20.518], [-6.85, 5.828, 20.518], [-12.538, 10.654, 20.518], [-11.161, 8.241, 20.518], [-9.785, 5.828, 20.518], [-15.473, 10.654, 20.518], [-14.096, 8.241, 20.518], [-12.72, 5.828, 20.518], [-3.854, 7.436, 22.87], [-3.672, 12.262, 22.87], [-2.296, 9.849, 22.87], [-6.789, 7.436, 22.87], [-6.607, 12.262, 22.87], [-5.231, 9.849, 22.87], [-9.724, 7.436, 22.87], [-9.542, 12.262, 22.87], [-8.166, 9.849, 22.87], [-12.659, 7.436, 22.87], [-12.477, 12.262, 22.87], [-11.101, 9.849, 22.87], [-15.594, 7.436, 22.87], [-15.412, 12.262, 22.87], [-14.036, 9.849, 22.87]]}, "structure_relaxed_by_DFT": {"cell_angstrom": [[-1.195, 7.239, 0.0], [-14.675, 0.0, 0.0], [0.0, 0.0, 28.37]], "elements": ["Si", "Si", "Pd", "Pd", "Pd", "Pd", "Pd", "Pd", "Pd", "Pd", "Pd", "Pd", "Pd", "Pd", "Si", "Si", "Si", "Si", "Si", "Si", "Pd", "Pd", "Pd", "Pd", "Pd", "Pd", "Pd", "Pd", "Pd", "Pd", "Pd", "Pd", "Si", "Si", "Si", "Si", "Si", "Si", "Pd", "Pd", "Pd", "Pd", "Pd", "Pd", "Pd", "Pd", "Pd", "Pd", "Pd", "Pd", "Si", "Si", "Si", "Si", "Si", "Si", "Pd", "Pd", "Pd", "Pd", "Pd", "Pd", "Pd", "Pd", "Pd", "Pd", "Pd", "Pd", "Si", "Si", "Si", "Si", "Ag", "Ag", "Ag", "Ag", "Ag", "Ag", "Ag", "Ag", "Ag", "Ag", "Ag", "Ag", "Ag", "Ag", "Ag", "Ag", "Ag", "Ag", "Ag", "Ag", "Ag", "Ag", "Ag", "Ag", "Ag", "Ag", "Ag", "Ag", "Ag", "Ag", "Ag", "Ag", "Ag", "Ag", "Ag", "Ag", "Ag", "Ag", "Ag", "Ag", "Ag", "Ag", "Ag", "Ag", "Ag", "Ag", "Ag", "Ag", "Ag", "Ag", "Ag", "Ag", "Ag", "Ag", "Ag", "Ag", "Ag", "Ag", "Ag", "Ag"], "positions_angstrom": [[-2.716, 5.429, 5.525], [-10.053, 5.429, 5.525], [-1.208, 7.215, 5.5], [-8.545, 7.215, 5.5], [-5.595, 2.074, 5.972], [-12.932, 2.074, 5.972], [-5.034, 4.941, 5.963], [-12.371, 4.941, 5.963], [-2.824, 3.063, 5.966], [-10.161, 3.063, 5.966], [-2.591, 0.247, 6.527], [-9.928, 0.247, 6.527], [-7.85, 4.726, 6.533], [-15.187, 4.726, 6.533], [-0.731, 2.037, 6.469], [-8.068, 2.037, 6.469], [-6.381, 6.849, 6.421], [-13.719, 6.849, 6.421], [-4.485, 3.353, 7.716], [-11.822, 3.353, 7.716], [-2.925, 5.198, 7.933], [-10.262, 5.198, 7.933], [-7.305, 0.107, 8.315], [-14.642, 0.107, 8.315], [-6.812, 2.895, 8.343], [-14.149, 2.895, 8.343], [-4.584, 0.98, 8.31], [-11.921, 0.98, 8.31], [-2.254, 2.586, 8.727], [-9.591, 2.586, 8.727], [-5.613, 5.437, 8.727], [-12.95, 5.437, 8.727], [-3.669, 7.206, 8.978], [-11.006, 7.206, 8.978], [-0.825, 4.793, 8.978], [-8.162, 4.793, 8.978], [-6.19, 1.361, 10.124], [-13.521, 1.389, 10.157], [-4.612, 3.213, 10.234], [-11.935, 3.253, 10.219], [-2.806, 5.318, 10.736], [-10.177, 5.375, 10.742], [-1.143, 0.892, 10.733], [-8.511, 0.905, 10.745], [-7.473, 6.255, 10.705], [-14.805, 6.266, 10.702], [-7.397, 3.447, 11.039], [-14.674, 3.438, 11.076], [-3.915, 0.522, 11.017], [-11.296, 0.598, 11.012], [-5.314, 5.238, 11.323], [-12.62, 5.324, 11.301], [-2.51, 2.824, 11.337], [-9.863, 2.862, 11.342], [-1.663, 6.601, 12.652], [-9.008, 6.668, 12.67], [-6.16, 1.283, 12.582], [-13.51, 1.25, 12.722], [-4.489, 3.446, 13.086], [-11.966, 3.606, 13.08], [-4.004, 6.178, 13.165], [-11.347, 6.414, 13.156], [-1.802, 4.252, 13.142], [-9.233, 4.33, 13.156], [-6.802, 5.788, 13.3], [-14.07, 5.713, 13.268], [-1.625, 1.453, 13.345], [-8.757, 1.618, 13.382], [-6.948, 3.432, 13.449], [-14.372, 3.314, 13.587], [-3.999, 0.994, 13.499], [-11.16, 1.346, 13.386], [-3.924, 7.312, 15.724], [-3.796, 12.146, 15.645], [-2.371, 9.748, 15.78], [-6.839, 7.3, 15.616], [-6.648, 12.078, 15.548], [-5.258, 9.713, 15.678], [-9.8, 7.199, 15.62], [-9.561, 12.086, 15.702], [-8.273, 9.622, 15.715], [-12.771, 7.203, 15.566], [-12.54, 12.078, 15.543], [-11.224, 9.682, 15.648], [-15.702, 7.25, 15.331], [-15.507, 12.074, 15.801], [-14.119, 9.63, 15.572], [-3.841, 8.963, 18.069], [-2.42, 6.576, 17.983], [-2.29, 11.387, 18.078], [-6.76, 8.96, 18.014], [-5.399, 6.54, 18.006], [-5.212, 11.392, 17.996], [-9.723, 8.95, 18.018], [-8.325, 6.555, 18.0], [-8.123, 11.376, 18.027], [-12.643, 8.951, 17.987], [-11.272, 6.535, 17.98], [-11.083, 11.374, 17.993], [-15.551, 8.966, 17.992], [-14.198, 6.57, 17.98], [-13.987, 11.365, 18.019], [-3.728, 10.664, 20.379], [-2.351, 8.251, 20.379], [-0.975, 5.838, 20.379], [-6.663, 10.664, 20.379], [-5.286, 8.251, 20.379], [-3.91, 5.838, 20.379], [-9.598, 10.664, 20.379], [-8.221, 8.251, 20.379], [-6.845, 5.838, 20.379], [-12.533, 10.664, 20.379], [-11.156, 8.251, 20.379], [-9.78, 5.838, 20.379], [-15.468, 10.664, 20.379], [-14.091, 8.251, 20.379], [-12.715, 5.838, 20.379], [-3.849, 7.447, 22.732], [-3.667, 12.273, 22.732], [-2.291, 9.86, 22.732], [-6.784, 7.447, 22.732], [-6.602, 12.273, 22.732], [-5.226, 9.86, 22.732], [-9.719, 7.447, 22.732], [-9.537, 12.273, 22.732], [-8.161, 9.86, 22.732], [-12.654, 7.447, 22.732], [-12.472, 12.273, 22.732], [-11.096, 9.86, 22.732], [-15.589, 7.447, 22.732], [-15.407, 12.273, 22.732], [-14.03, 9.86, 22.732]]}, "run_times": ["search of a film's placings with PET-MAD (132 atoms): 79 s on 16 vCPUs (AMD EPYC).", "r²SCAN+rVV10 relaxation of a slab, 5 runs (60 to 132 atoms): 76 to 449 s each on 16 vCPUs (AMD EPYC, Intel Xeon)."]}